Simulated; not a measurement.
{"formula": "C2H12N6O8S2Zn", "space_group": "I-42d", "property": "effective masses", "method": {"name": "r²SCAN+rVV10 without spin–orbit coupling or phonons, as the bare bands' conductivity masses, averaged over each edge's carriers at 300 K", "program": "The DFT code and BoltzTraP2 26.3.1", "known_error": "We have no test on bands as narrow as its holes', whose masses depend strongly on the functional, and whose real carriers often hop as small polarons, while in our tests the electrons' masses of 12 semiconductors were 8% off HSE06's."}, "notes": ["A carrier's mass is the harmonic mean over directions.", "The distance to the next band is the least at one k-point, among the states within 0.1 eV of the edge.", "The remaining notes are on the crystal's structure and ground state.", "The gap in r²SCAN+rVV10 is typically 20 to 30% too narrow, by our tests."], "structure": {"cell": {"a": 9.433, "c": 14.039}, "sites": [["Zn", "4a", 0, 0, 0], ["C", "8d", 0.4871, 0.25, 0.125], ["O", "16e", 0.076, 0.6671, 0.1883], ["O", "16e", 0.1101, 0.1525, 0.1808], ["N", "8d", 0.628, 0.25, 0.125], ["N", "16e", 0.0829, 0.1781, 0.6916], ["H", "16e", 0.0285, 0.1356, 0.7467], ["H", "16e", 0.1897, 0.1802, 0.6937], ["H", "16e", 0.1821, 0.696, 0.5748], ["S", "8d", 0.0226, 0.25, 0.125]], "relaxed_in": "r²SCAN+rVV10", "starting_structure": "a calculated one from the Materials Project"}, "values": {"electron_mass_mₑ": 0.63, "electron_masses_by_direction_mₑ": {"in the ab plane": 0.65, "along c": 0.59}, "electron_density_of_states_mass_mₑ": 0.62, "effective_density_of_conduction_states_at_300_K_per_cm3": 1.2e+19, "conduction_bottom_at": "Γ", "distance_to_the_next_conduction_band_eV": 0.59, "hole_mass_mₑ": 10, "hole_masses_by_direction_mₑ": {"in the ab plane": 13, "along c": 7.6}, "hole_density_of_states_mass_mₑ": 14, "effective_density_of_valence_states_at_300_K_per_cm3": 1.3e+21, "valence_top_at": "Γ", "distance_to_the_next_valence_band_eV": 0.0}, "ground_state": {"method": "r²SCAN+rVV10", "program": "dft", "energy_above_hull_meV_per_atom": 42, "magnetic_order": "none"}, "run_times": {"this_property": ["r²SCAN+rVV10 single point with band energies, 6 runs (62 atoms, 16 k-points): from 10 s (bands at 1 k-point) to 4.3 min (bands at 320 k-points) on 16 vCPUs (AMD EPYC), summing to 10 min.", "BoltzTraP2, band interpolation and Boltzmann transport (62 atoms, 13 bands, 232 irreducible k-points): 5 s on 4 vCPUs (Intel Xeon).", "Together these used 2.7 vCPU-hours."]}}